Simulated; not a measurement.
{"formula": "C13H12BF2N3", "space_group": "P-1", "property": "refractive index and optical absorption", "method": {"name": "r²SCAN+rVV10 by independent particles, moved to HSE06's gap, without excitons, local fields, phonons or spin–orbit coupling", "program": "dft", "known_error": "In our tests on three crystals of molecules or rare-gas atoms the refractive index was 6 to 9% too high, partly because their relaxed cells are denser than the measured ones."}, "notes": ["Local fields, which are strong in a molecule or a molecular ion, would lower the index most along its bonds, and can halve the birefringence.", "The onsets rest on HSE06's gap, which is too narrow in such crystals, and leave out excitons, which lower a real edge and so take back much of that error, or reverse it. In our two tests, that gap lay 0.3 and 0.4 eV above the measured edge of absorption.", "Coordinates of k are in the reciprocal axes of the conventional cell."], "caution": "Some of these results are doubtful; see the notes after them.", "values": {"refractive_index_at_long_wavelengths": 1.9, "electronic_permittivity": 3.61, "refractive_index_at_589_nm": 2.11, "refractive_index_at_589_nm_by_polarisation": {"at 55° from c": 1.54, "at 51° from c": 1.94, "at 25° from b": 2.68}, "birefringence_at_long_wavelengths": 0.727, "birefringence_at_589_nm": 1.141, "abbe_number": null, "onset_of_direct_absorption_at_1_per_μm_eV": 2.68, "onset_above_band_gap_eV": 0.12, "onset_of_direct_absorption_at_10_per_μm_eV": 2.75, "direct_absorption_at_589_nm_per_μm": 0, "efficiency_of_an_ideal_solar_cell_0.5_μm_thick_by_direct_absorption_percent": 7.4}, "structure": {"cell": {"a": 7.326, "b": 8.293, "c": 10.753, "alpha": 69.72, "beta": 72.85, "gamma": 70.34}, "sites": [["C", "2i", 0.0289, 0.4797, 0.1982], ["C", "2i", 0.0368, 0.4506, 0.6911], ["C", "2i", 0.068, 0.6279, 0.8172], ["C", "2i", 0.2, 0.4928, 0.594], ["C", "2i", 0.2056, 0.1079, 0.458], ["C", "2i", 0.2349, 0.6683, 0.7206], ["C", "2i", 0.298, 0.6006, 0.6079], ["C", "2i", 0.3001, 0.1166, 0.9041], ["C", "2i", 0.3445, 0.8826, 0.273], ["C", "2i", 0.3946, 0.1086, 0.3551], ["C", "2i", 0.4053, 0.2274, 0.9016], ["C", "2i", 0.4136, 0.7724, 0.1889], ["C", "2i", 0.4563, 0.9933, 0.268], ["H", "2i", 0.0371, 0.6359, 0.3195], ["H", "2i", 0.0165, 0.6776, 0.9055], ["H", "2i", 0.0771, 0.1654, 0.4099], ["H", "2i", 0.1552, 0.5122, 0.1213], ["H", "2i", 0.1596, 0.1073, 0.9723], ["H", "2i", 0.1933, 0.1858, 0.5247], ["H", "2i", 0.2012, 0.9729, 0.5195], ["H", "2i", 0.2033, 0.886, 0.3423], ["H", "2i", 0.2521, 0.4421, 0.5058], ["H", "2i", 0.327, 0.688, 0.1913], ["H", "2i", 0.3473, 0.3119, 0.9691], ["H", "2i", 0.4235, 0.6345, 0.5317], ["B", "2i", 0.2372, 0.8846, 0.8397], ["N", "2i", 0.3336, 0.7772, 0.7361], ["N", "2i", 0.3685, 0.0086, 0.8219], ["N", "2i", 0.4953, 0.2133, 0.3521], ["F", "2i", 0.0484, 0.9911, 0.8217], ["F", "2i", 0.224, 0.7741, 0.9726]], "relaxed_in": "r²SCAN+rVV10", "starting_structure": "a measured one from the Crystallography Open Database"}, "ground_state": {"method": "r²SCAN+rVV10", "program": "dft", "energy_above_hull_meV_per_atom": 213, "magnetic_order": "none"}, "notes_on_the_results": {"notes": ["Every transition is moved up by 0.64 eV, which makes the least direct gap 2.63 eV, as in HSE06. The band gap in HSE06 is 2.56 eV, and without phonons nothing is absorbed between the two.", "The transition across r²SCAN+rVV10's least direct gap, at the zone-boundary point k = (0.5, 0.5, 0), is forbidden or nearly so: its Kane energy 2|p|²/m is under 0.01 eV. The first transition at that point whose mean Kane energy is 1 eV or more lies 1.92 eV higher.", "Some polarisation reaches 1 per μm at 2.65 eV, but from 3.24 to 3.40 eV none does, and only at 3.57 eV do they all. The first polarisation lies at 31° from b and the last at 50° from c, 68° apart. In between, the strongest absorption falls back to 0.00 per μm, at 3.27 eV.", "Up to 10 eV, the mean ε₂, smoothed by 0.1 eV, has 7 peaks, of which the lowest in energy and the most prominent are 8.1 at 2.9 eV, 1.3 at 3.7 eV, 1.9 at 4.6 eV and 4.0 at 6.4 eV.", "The mean index rises by 0.4195 from 656 to 486 nm, for an Abbe number of 2.6, which doesn't count, since the crystal absorbs at or near those wavelengths.", "Sunlight (AM1.5G) offers 5.5 mA/cm² above the band gap of 2.56 eV, of which a film 500 nm thick on a mirror, with no reflection at its front, absorbs 3.6 by direct transitions. With only the radiative loss of a perfect absorber with that gap, a film's efficiency would be 7.4%.", "A weaker band lies below the main absorption, and the onset at 1 per μm may be either's.", "The remaining notes are on the crystal's structure and ground state.", "Its volume ends 6% smaller than in the measured structure from which it began. The calculation leaves out thermal and zero-point expansion.", "In our tests on crystals of molecules, so narrow a gap in r²SCAN+rVV10 was typically 25 to 40% narrower than HSE06's, which may itself be too narrow."]}, "run_times": {"this_property": ["HSE06 single point with band energies (62 atoms, 18 k-points, bands at 6 k-points): 36 s on 32 vCPUs (AMD EPYC).", "r²SCAN+rVV10 single point with independent-particle optics (62 atoms, 36 k-points, 238 bands, k·p interpolation between the k-points): 44 s on 16 vCPUs (AMD EPYC).", "r²SCAN+rVV10 single point with independent-particle optics (62 atoms, 36 k-points, 1 k-point for the optics, 79 empty bands): 36 s on 16 vCPUs (Intel Xeon).", "Together these used 41 vCPU-minutes."]}}